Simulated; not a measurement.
{"formula": "Sc4PSe3", "space_group": "Cmmm", "property": "plasma frequency and Fermi velocity", "method": {"name": "r²SCAN", "program": "The DFT code and BoltzTraP2 26.3.1", "known_error": "In our tests on 28 metals, its plasma frequencies missed the measured ones by 13% in the median and were mostly too high, most of all in the magnets Fe and FeSn, at 1.7 and 2.6 times the measured."}, "notes": ["BoltzTraP2 interpolated the bands from 553 irreducible k-points. The sums over the Fermi surface are at 300 K, without spin–orbit coupling. The plasma frequency is Drude's, unscreened. All electrons are taken to have one mean free path λ, which isn't calculated. Correlations that make electrons heavier are left out."], "values": {"plasma_frequency_eV": 3.52, "rms_fermi_velocity_1e5_m_per_s": 4.51, "resistivity_times_mean_free_path_1e-16_ohm_m2": 19.1, "lowest_plasma_frequency_eV": 3.19, "highest_plasma_frequency_eV": 3.68, "resistivity_times_mean_free_path_along_best_axis_1e-16_ohm_m2": 17.4, "resistivity_times_mean_free_path_along_worst_axis_1e-16_ohm_m2": 23.1}, "structure": {"cell": {"a": 7.732, "b": 10.879, "c": 3.812}, "sites": [["Sc", "4g", 0.2721, 0, 0], ["Sc", "4j", 0, 0.2646, 0.5], ["P", "2c", 0.5, 0, 0.5], ["Se", "2d", 0, 0, 0.5], ["Se", "4e", 0.25, 0.25, 0]], "relaxed_in": "r²SCAN", "starting_structure": "a calculated one from the Open Quantum Materials Database"}, "ground_state": {"method": "r²SCAN", "program": "dft", "energy_above_hull_meV_per_atom": 7, "magnetic_order": "none"}, "notes_on_the_results": {"notes": ["The plasma frequency is 3.68 eV along b, 3.67 along c and 3.19 along a, with a root mean square of 3.52. On their own k-mesh, these sums have 0.47 states per eV and atom at the Fermi level.", "The resistivity times λ is 17.4 × 10⁻¹⁶ Ω m² along b, 17.9 along c and 23.1 along a, with a harmonic mean of 19.1."]}, "run_times": {"this_property": ["r²SCAN single point with band energies (8 atoms, 250 k-points, bands at 88 k-points): 15 s on 4 vCPUs (AMD EPYC).", "r²SCAN single point with band energies, 4 runs (8 atoms, 250 k-points): from 8 s (bands at 230 k-points) to 13 s (bands at 320 k-points) on 16 vCPUs, summing to 45 s.", "BoltzTraP2, band interpolation and Boltzmann transport, 3 runs (8 atoms, 6 bands): from 3 s (88 irreducible k-points) to 5 s (553 irreducible k-points) on 4 vCPUs, summing to 12 s.", "Together these used 14 vCPU-minutes."]}}